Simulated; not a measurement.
{"formula": "ErZn", "space_group": "Pm-3m", "property": "shifts of the vibrations at Γ with pressure", "method": {"name": "harmonic modes at Γ, from force constants by perturbation theory in r²SCAN, in cells with 2% less and more volume, with the shape and atoms relaxed", "program": "Our DFT code, with our own scripts for the modes and their slopes", "known_error": "In our only test on a metal, Sb, the slope was nearly twice the measured one, while in 14 insulators without moments, half of 62 measured slopes, all under 10 cm⁻¹ per GPa, were met within 0.4."}, "notes": ["A Grüneisen parameter is −d ln ν/d ln V, and a slope is that times the frequency over the bulk modulus, both at zero pressure and 0 K.", "In our tests, two codes' Grüneisen parameters differed by up to 0.15 for lines above 170 cm⁻¹, and mostly by up to 0.4 for those from 90 to 150, and none under 90 was compared. For a line near 90 cm⁻¹ that pressure softens fast, they were −5.9 and −4.4.", "In our tests on 20 non-magnetic metals in r²SCAN, 1.5 times the k-points along each axis changed the highest line's Grüneisen parameter by 3% or less in 18, and by 10 and 14% in the other two.", "The k-points can move a metal's low modes far: in our tests a denser mesh raised one by half in one metal, and made a large imaginary one real in another.", "Our tests of these vibrations against measurement had no crystal with a partly filled 4f shell in the core.", "The remaining notes are on the crystal's structure and ground state.", "Er is calculated as trivalent, with its 4f electrons held in the core, so their moment and levels are left out. Its PAW file is pslibrary's, regenerated with an added f projector that was set by agreement with VASP."], "caution": "Some of these results are doubtful; see the notes after them.", "values": {"highest_mode_slope_cm-1_per_GPa": 3.7, "highest_mode_gruneisen_parameter": 1.9, "least_gruneisen_parameter_of_modes_from_50_cm-1": 1.9, "modes": [{"frequency_cm-1": 138, "symmetry": "T1u", "allowed_in": "infrared", "gruneisen_parameter": 1.9, "slope_cm-1_per_GPa": 3.7, "kinetic_energy_and_motion": "Zn 72%, Er 28%"}], "bulk_modulus_GPa": 70}, "structure": {"cell": {"a": 3.509}, "sites": [["Er", "1a", 0, 0, 0], ["Zn", "1b", 0.5, 0.5, 0.5]], "relaxed_in": "r²SCAN", "starting_structure": "a calculated one from the Materials Project"}, "ground_state": {"method": "r²SCAN", "program": "our DFT code", "energy_above_hull_meV_per_atom": 0, "magnetic_order_without_4f_moments": "none"}, "notes_on_the_results": {"notes": ["If it's really a metal, free electrons largely hide the infrared lines.", "A separate calculation of its harmonic spectrum, by frozen waves, found no imaginary mode at its own wavevectors."]}, "run_times": {"this_property": ["Our DFT code, r²SCAN relaxation in a fixed cell, 3 runs (2 atoms, 5,324 k-points, 1 step): 13 to 14 s each on 4 vCPUs (Intel Xeon), summing to 40 s.", "Our DFT code, r²SCAN DFPT Γ-point phonons with their ground state, 3 runs (2 atoms, 4,394 k-points): 22 to 27 s each on 16 vCPUs (Intel Xeon), summing to 74 s.", "Together these used 22 vCPU-minutes."]}}